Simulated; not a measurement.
{"formula": "Ni(CO3)(O2)", "space_group": "P1", "property": "band gap and magnetic moments under pressure", "method": {"name": "r²SCAN+U+rVV10 (U = 2.4 eV on Ni), from cells of slightly less and more volume with the shape and atoms relaxed, at 0 K", "program": "dft", "known_error": "In our tests of r²SCAN on nine mostly stiff crystals without moments, the gap's dE/d ln V was on average 1.0 eV from the measured one and its dE/dP 7 meV per GPa, though a soft crystal's error per GPa can be many times that, and those tests say nothing of a magnet's slopes."}, "notes": ["Its molecules, chains or layers are only weakly bound to one another, so the modulus, and any slope per GPa, is rough.", "The remaining notes are on the crystal's structure and ground state.", "In our tests on oxides, the gap in r²SCAN with a U missed measured ones by 0.5 eV on average, and was about as often too wide as too narrow.", "r²SCAN+U+rVV10 can choose the wrong magnetic order, or give one to a crystal that really has none."], "caution": "Some of these results are doubtful; see the notes after them.", "structure": {"cell": {"a": 3.1, "b": 4.473, "c": 5.8, "alpha": 80.76, "beta": 82.14, "gamma": 86.7}, "sites": [["Ni", "1a", 0, 0, 0], ["C", "1a", 0.5798, 0.433, 0.096], ["O", "1a", 0.0431, 0.7013, 0.5702], ["O", "1a", 0.1497, 0.9183, 0.6466], ["O", "1a", 0.4975, 0.31, 0.9164], ["O", "1a", 0.492, 0.7194, 0.0993], ["O", "1a", 0.782, 0.2736, 0.2485]], "relaxed_in": "r²SCAN+U+rVV10 (U = 2.4 eV on Ni)", "starting_structure": "a calculated one from the Alexandria database"}, "values": {"gap_slope_with_pressure_meV_per_GPa": -8.4, "gap_slope_with_log_volume_eV": 0.22, "least_direct_gap_slope_with_log_volume_eV": -0.12, "log_moment_slope_with_log_volume": 0.14, "hydrostatic_bulk_modulus_GPa": 26.7}, "ground_state": {"method": "r²SCAN+U+rVV10", "program": "dft", "energy_above_hull_meV_per_atom": 144, "band_gap_eV": 1.84, "magnetic_order": "antiferromagnetic"}, "notes_on_the_results": {"notes": ["With 2% less and more volume (steps of 0.02 in ln V), and the shape and atoms relaxed, in the same magnetic order, the pressure changes by +0.58 and −0.48 GPa, which is a bulk modulus of 26.7 GPa. Each 1% of volume changes a by 0.13%, b by 0.07% and c by 0.81%, and the angles too.", "The r²SCAN+U+rVV10 gap changes by −5 meV when squeezed and by +4 meV when stretched, so dE/d ln V is 0.22 eV and dE/dP is −8.4 meV per GPa.", "The least direct gap changes by +3 meV when squeezed and by −2 meV when stretched, so its dE/d ln V is −0.12 eV and its dE/dP is 4.6 meV per GPa.", "The integral of the spin density's size, which is 0.56 μB per atom, changes by −0.28% when squeezed and by +0.26% when stretched, so d ln m/d ln V is 0.14.", "A slope of under 1 eV in the volume is within the method's error, so even its sign is unsure.", "The remaining notes are on the crystal's structure and ground state.", "The crystal holds O₂ or O₃ units that are hardly reduced. They gain from oxygen's fitted energy without having reacted, so it looks more stable than it is."]}, "run_times": {"this_property": ["r²SCAN+U+rVV10 relaxation in a fixed cell, 11 runs (14 atoms, 280 k-points, spin-polarised): from 63 s (2 steps) to 3.1 min (6 steps) on 16 vCPUs (Intel Xeon), summing to 22 min.", "r²SCAN+U+rVV10 single point with band energies, 3 runs (14 atoms, 280 k-points, spin-polarised): from 2.3 min (bands at 85 k-points) to 3.9 min (bands at 104 k-points) on 4 vCPUs (Intel Xeon), summing to 9.0 min.", "Together these used 6.6 vCPU-hours."]}}